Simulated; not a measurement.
{"subject": "AlSb with Cd on 1.56% of the Al sites (2.7×10²⁰ cm⁻³)", "series": ["Dopants on 1.56% of the Al sites of AlSb (2.7×10²⁰ cm⁻³)", "Cd on Al in AlSb"], "host": {"name": "AlSb", "space_group": "F-43m", "conventional_vectors_ang": {"a": [6.158, 0.0, 0.0], "b": [0.0, 0.0, 6.158], "c": [0.0, -6.158, 0.0]}, "about": "Its lattice was relaxed beforehand in our DFT code, with r²SCAN+rVV10.", "conduction_edge_at": "0.88 of the way from Γ to X", "valence_edge_at": "Γ"}, "cell": {"about": "One neutral dopant in a periodic cell with the undoped lattice, so the dopants form an ordered array, all of them substitutional, with no pairs, clusters or compensating defects. It doesn't show whether so much can be dissolved, or how much of it would be active in a real sample. In particular, one neutral dopant can't form a negative DX centre by taking another's electron.", "formula": "Al63Sb64Cd", "nearest_dopants_apart_ang": 17.4, "vectors_ang": [[0.0, 12.316, 12.316], [12.316, 0.0, 12.316], [12.316, 12.316, 0.0]]}, "structure": {"method": "r²SCAN in VASP 6.6.1 (our patched build), on a k-mesh of 3×3×3, through Γ, with our own optimiser. PBEsol first relaxed 6 starts with no symmetry in a cell of 64 atoms: the dopant on its site, with its neighbours moved out or in, with a bond broken in either of two ways, and shaken. r²SCAN then relaxed the lowest few there, each with the symmetry that it nearly had, and the best once more with no symmetry and a bond stretched. The lowest, and up to three others that might be lower at this concentration, were then relaxed in this cell. A form with less symmetry is taken only if it's lower by about 0.03 eV. In r²SCAN, a dopant whose valence differs from the replaced atom's began with a moment, and unless one is given lost it, or was lower without it. A hybrid's own relaxation, which wasn't run, might trap a carrier that this leaves free.", "site": "Al site, beside 4 Sb", "point_group": "-43m", "keeps_the_site's_symmetry": true, "dopant's_move_ang": 0.0, "bonds_ang": ["Sb 2.759", "Sb 2.759", "Sb 2.759", "Sb 2.759"], "the_replaced_atom's_bonds_ang": ["Sb 2.667", "Sb 2.667", "Sb 2.667", "Sb 2.667"], "atoms_near_the_dopant_ang": ["Cd 0.000 0.000 0.000", "Sb 1.593 -1.593 -1.593", "Sb 1.593 1.593 1.593", "Sb -1.593 -1.593 1.593", "Sb -1.593 1.593 -1.593"]}, "lattice_strain": {"method": "r²SCAN in VASP 6.6.1 (our patched build): the doped cell's stress, less the undoped cell's and corrected for the plane waves' cutoff and the forces left on its atoms, over the host's stiffness. This is the strain that would free the cell, to first order, averaged over the dopant's orientations. It includes the free carriers' own effect. The bands below are at the undoped lattice, and the gap's further change is the undoped host's under this strain, in r²SCAN.", "known_error": "Against measured lattices, for 17 dopants in Si, Ge, diamond, GaAs, GaSb and two oxides, the median error in the strain over the dopants' density was 0.25 Å³, or 9%, with every sign right, which passed our check. In those oxides, Nb's in SrTiO₃ was 1% too large, and Sn's in In₂O₃ 37% too small. It has no layered host.", "mean_linear_strain_percent": 0.069, "linear_strain_over_the_dopants'_density_ang3": 2.56, "gap's_further_change_eV": 0.003}, "bands": {"method": "Each method is a self-consistent run in VASP 6.6.1 (our patched build) on the structure above, with a Gaussian smearing of 0.08 eV and no spin–orbit coupling. Our own script unfolds its orbitals by projecting them on the host's Bloch states. A doped cell's band edge is where most of the weight of the host's edge state has gone, so the dopant's own states may lie in the gap beyond it. Where the dopant splits degenerate states, an edge or valley is the mean of those that fold onto one k-point of the cell. Changes are from the same cell with no dopant, and an edge's own shift is against the mean potential at the cores of the host's atoms beyond the dopant's neighbours. A share on an atom is that of the weight within all the atoms' spheres. Carriers count as free where over half of their orbital (or 35%, if that gives a whole number of them) lies on the host's few states nearest the edge, or nearly all on its nearest dozen, and the edge itself holds some. Two filled orbitals that share one such state evenly count as one. The plane waves reach 330 eV, with the PAW files Al_GW, Cd_GW and Sb_GW. The undoped host's Fermi surface for that many carriers comes from fine k-meshes of its primitive cell, in the same method, at 0 K, and gives the rigid bands' values. The unfolded band's shift and slope at 4 pairs of k-points then give the values with the dopant, and those with the same carriers in a uniform background in its place. Those points lie away from the array's Bragg planes, on HSE06's surface for the nearest of 0.5, 1, 2 or 3 carriers in the cell. An ordered array also slows an orbital just by mixing in the host's states that it folds nearby, as a random alloy wouldn't. So the slope is divided by that which the same mixture of up to 14 of the nearest would have in the rigid bands. The Fermi level and the edges keep the array's repulsion between those states, except among nearly level ones, whose mean is taken. The optical mass is ne²/ε₀ωp², with ωp unscreened, so a measured plasma edge lies lower by about √ε∞. It has no enhancement by phonons. None of these functionals has the carriers' dynamical screening, which narrows a real doped crystal's gap, and only the hybrid has part of their exchange. The array folds host states near the valence edge onto each other, and the dopant's self-consistent potential mixes them. The scattering potential is the root-mean-square matrix element between those that first become nearly level, about 0.16 eV from the edge and 0.44 Å⁻¹ apart, times the cell's volume. Where a second band is nearly level at the same wavevector, the mean includes the element with it too, which may be zero by symmetry. In the Born approximation the rate of scattering between them goes as its square. It isn't a mobility, and says nothing of scattering between other states. It's left out where the dopant mixes them strongly with further levels.", "known_error": "The masses missed our check against measured plasma energies: for 10 pairs of host and dopant, HSE06's median error was 32%, and the meta-GGAs' 19 to 34%. In HSE06, Mo in In₂O₃ got no mass, and counts as a miss. P in Ge was within 1%, Sn in In₂O₃ about 10% too light, C in GaAs 45% too heavy, and Nb in SrTiO₃ 65% too light. Two labs' masses for Al in ZnO themselves differ by a factor of 1.8. The rise of the absorption edge, or of the Fermi level over the valence edge, missed our check: for 10 donors in oxides and GaN, HSE06's was always above the measured one, by a median of 0.24 eV, or 82%, and the meta-GGAs' by 0.23 to 0.29 eV. It had the right order in 39 of the 41 pairs of one lab's samples that differ by over 0.05 eV. The gap's narrowing by carriers missed our check: for Si in β-Ga₂O₃ and Zn in GaAs, HSE06 gave only about 12% of that inferred from measurements, and the meta-GGAs about 5%. In our tests on F in ZnO and Al in Si, a cutoff of 620 eV with finer grids moved the meta-GGAs' change of gap, Fermi level and mass by at most 1%. For Al in 54 atoms of Si, a finer k-mesh moved HSE06's by 3%, 1% and under 1%. The array's shape matters. For 147 dopants in two shapes of cell, scaled to one concentration, r²SCAN's change of gap differed by a median of 0.012 eV (28% of it), and for one in ten by over 0.04 eV, or more than its own size. Between two shapes of cell, for 120 donors and acceptors in r²SCAN, the dopant's effect on the Fermi level differed by a median of 0.006 eV (2% of its depth), and for one in ten by over 0.04 eV (9%). Its effect on the mass differed by under 4% of the mass for nine in ten.", "r²SCAN, a meta-GGA": {"k_mesh": "3×3×3, through Γ", "spin": "It was started with a moment, and lost it.", "outcome": "Each dopant gives 1 free hole to the host's valence band, or 2.7×10²⁰ cm⁻³.", "undoped_gap_eV": 1.469, "gap_change_eV": -0.053, "conduction_edge": {"shift_eV": 0.023, "weight_kept_percent": 99, "on_the_dopant_percent": 0.4}, "valence_edge": {"shift_eV": 0.076, "weight_kept_percent": 88, "on_the_dopant_percent": 2.1, "split_between": [{"shift_eV": -0.308, "weight_percent": 11}, {"shift_eV": 0.076, "weight_percent": 88}]}, "next_valleys": [{"band": "conduction", "at": "L", "from_the_edge_when_undoped_eV": 0.229, "change_eV": -0.004}, {"band": "conduction", "at": "Γ", "from_the_edge_when_undoped_eV": 0.626, "change_eV": 0.002}], "free_holes": {"with_the_dopant": {"fermi_level_below_the_valence_edge_eV": 0.105, "fermi_level_below_the_conduction_edge_eV": 1.521, "optical_mass_in_electron_masses": 0.42, "unscreened_plasma_energy_eV": 0.937}, "undoped_in_a_uniform_background": {"gap_change_eV": 0.009, "fermi_level_below_the_valence_edge_eV": 0.11, "optical_mass_in_electron_masses": 0.391, "unscreened_plasma_energy_eV": 0.972}, "undoped_with_rigid_bands": {"fermi_level_below_the_valence_edge_eV": 0.11, "optical_mass_in_electron_masses": 0.39, "unscreened_plasma_energy_eV": 0.973, "states_at_the_fermi_level_per_eV_cm3": 3.7e+21}, "rigid_bands'_change_with_spin_orbit_coupling": {"fermi_level's_depth_eV": 0.101, "optical_mass_percent": 20}}, "band_at_the_fermi_surface": {"slope_over_the_undoped_band's": 0.93, "at_each_pair_of_k_points": [0.93, 0.93, 0.93, 0.93], "with_only_the_seven_nearest_put_down_to_the_array": 0.93, "with_the_array's_own_slowing": 0.86, "weight_kept_percent": 82, "on_the_dopant_percent": 2.5, "mostly_in_its_shell": "p", "on_the_replaced_atom_when_undoped_percent": 0.2}, "scattering_potential_for_holes_eV_ang3": 68.0}, "TASK, a meta-GGA made for band gaps": {"k_mesh": "3×3×3, through Γ", "spin": "It was started with a moment, and lost it.", "outcome": "Each dopant gives 1 free hole to the host's valence band, or 2.7×10²⁰ cm⁻³.", "undoped_gap_eV": 2.083, "gap_change_eV": -0.064, "conduction_edge": {"shift_eV": 0.023, "weight_kept_percent": 99, "on_the_dopant_percent": 0.4}, "valence_edge": {"shift_eV": 0.087, "weight_kept_percent": 86, "on_the_dopant_percent": 2.4, "split_between": [{"shift_eV": -0.315, "weight_percent": 13}, {"shift_eV": 0.087, "weight_percent": 86}]}, "next_valleys": [{"band": "conduction", "at": "L", "from_the_edge_when_undoped_eV": 0.373, "change_eV": -0.006}, {"band": "conduction", "at": "Γ", "from_the_edge_when_undoped_eV": 0.956, "change_eV": -0.001}], "free_holes": {"with_the_dopant": {"fermi_level_below_the_valence_edge_eV": 0.107, "fermi_level_below_the_conduction_edge_eV": 2.126, "optical_mass_in_electron_masses": 0.423, "unscreened_plasma_energy_eV": 0.934}, "undoped_in_a_uniform_background": {"gap_change_eV": 0.01, "fermi_level_below_the_valence_edge_eV": 0.115, "optical_mass_in_electron_masses": 0.385, "unscreened_plasma_energy_eV": 0.979}, "undoped_with_rigid_bands": {"fermi_level_below_the_valence_edge_eV": 0.115, "optical_mass_in_electron_masses": 0.385, "unscreened_plasma_energy_eV": 0.979, "states_at_the_fermi_level_per_eV_cm3": 3.5e+21}}, "band_at_the_fermi_surface": {"slope_over_the_undoped_band's": 0.91, "at_each_pair_of_k_points": [0.91, 0.91, 0.91, 0.91], "with_only_the_seven_nearest_put_down_to_the_array": 0.91, "with_the_array's_own_slowing": 0.83, "weight_kept_percent": 80, "on_the_dopant_percent": 2.8, "mostly_in_its_shell": "p", "on_the_replaced_atom_when_undoped_percent": 0.2}}, "LAK, a meta-GGA made for gaps and bonding": {"k_mesh": "3×3×3, through Γ", "spin": "It was started with a moment, and lost it.", "outcome": "Each dopant gives 1 free hole to the host's valence band, or 2.7×10²⁰ cm⁻³.", "undoped_gap_eV": 1.645, "gap_change_eV": -0.064, "conduction_edge": {"shift_eV": 0.023, "weight_kept_percent": 99, "on_the_dopant_percent": 0.4}, "valence_edge": {"shift_eV": 0.087, "weight_kept_percent": 86, "on_the_dopant_percent": 2.6, "split_between": [{"shift_eV": -0.297, "weight_percent": 13}, {"shift_eV": 0.087, "weight_percent": 86}]}, "next_valleys": [{"band": "conduction", "at": "L", "from_the_edge_when_undoped_eV": 0.216, "change_eV": -0.004}, {"band": "conduction", "at": "Γ", "from_the_edge_when_undoped_eV": 0.706, "change_eV": 0.001}], "free_holes": {"with_the_dopant": {"fermi_level_below_the_valence_edge_eV": 0.107, "fermi_level_below_the_conduction_edge_eV": 1.687, "optical_mass_in_electron_masses": 0.437, "unscreened_plasma_energy_eV": 0.919}, "undoped_in_a_uniform_background": {"gap_change_eV": 0.007, "fermi_level_below_the_valence_edge_eV": 0.115, "optical_mass_in_electron_masses": 0.396, "unscreened_plasma_energy_eV": 0.966}, "undoped_with_rigid_bands": {"fermi_level_below_the_valence_edge_eV": 0.115, "optical_mass_in_electron_masses": 0.395, "unscreened_plasma_energy_eV": 0.966, "states_at_the_fermi_level_per_eV_cm3": 3.6e+21}}, "band_at_the_fermi_surface": {"slope_over_the_undoped_band's": 0.9, "at_each_pair_of_k_points": [0.91, 0.9, 0.9, 0.91], "with_only_the_seven_nearest_put_down_to_the_array": 0.9, "with_the_array's_own_slowing": 0.82, "weight_kept_percent": 78, "on_the_dopant_percent": 3.1, "mostly_in_its_shell": "p", "on_the_replaced_atom_when_undoped_percent": 0.2}}, "no_result": {"HSE06": "It wasn't run in this cell."}, "agreement": "The methods agree on the number of free carriers. At the undoped lattice the gap narrows in r²SCAN, TASK and LAK. Against the rigid bands', the optical mass changes by no more than 8% in r²SCAN, and rises in TASK and LAK. That difference may be due to the correction for the array, rather than to the functionals."}, "run_times": ["PBEsol relaxation of a doped cell in VASP, 6 runs (64 atoms): 166 to 476 s each on 8 vCPUs (AMD EPYC).", "r²SCAN relaxation of a doped cell in VASP (64 atoms): 327 s on 16 vCPUs (AMD EPYC).", "r²SCAN relaxation of a doped cell in VASP, 3 runs (64 to 128 atoms): 888 to 1,091 s each on 32 vCPUs (AMD EPYC, Intel Xeon).", "r²SCAN bands of the doped cell in VASP, 2 runs (128 atoms): 2,251 to 3,441 s each on 32 vCPUs (AMD EPYC, Intel Xeon).", "r²SCAN bands of the undoped cell in VASP (128 atoms): 1,706 s on 32 vCPUs (AMD EPYC).", "r²SCAN bands of the undoped cell with carriers in a uniform background in VASP (128 atoms): 1,879 s on 32 vCPUs (Intel Xeon).", "TASK bands of the doped cell in VASP (128 atoms): 8,067 s on 32 vCPUs (AMD EPYC).", "TASK bands of the undoped cell in VASP (128 atoms): 2,007 s on 32 vCPUs (Intel Xeon).", "TASK bands of the undoped cell with carriers in a uniform background in VASP (128 atoms): 3,058 s on 32 vCPUs (AMD EPYC).", "LAK bands of the doped cell in VASP (128 atoms): 3,646 s on 32 vCPUs (AMD EPYC).", "LAK bands of the undoped cell in VASP (128 atoms): 1,423 s on 32 vCPUs (Intel Xeon).", "LAK bands of the undoped cell with carriers in a uniform background in VASP (128 atoms): 1,040 s on 32 vCPUs (AMD EPYC).", "r²SCAN stress of the doped cell in VASP (128 atoms): 4,214 s on 32 vCPUs (AMD EPYC).", "r²SCAN stress of the undoped cell in VASP (128 atoms): 1,683 s on 32 vCPUs (AMD EPYC)."]}